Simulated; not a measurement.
{"title": "As in place of Si, by its depth in Cl-covered Si(001)-2×1", "sort": "surface segregation", "process": "epitaxy on Si from the vapour, or its doping, pretreatment or contamination", "equation": "As (deep) + Si (shallow) → As (shallow) + Si (deep)", "surface": "Cl-covered Si(001)-2×1: rows of dimers, eight to a cell. Each dangling bond bears Cl.", "series": [{"series": "surface segregation, as the dopant changes (crystal: Si; face: (001)-2×1; cover: Cl)", "what_changes": "the dopant", "here": "As"}, {"series": "surface segregation, as the cover changes (dopant: As; crystal: Si; face: (001)-2×1)", "what_changes": "the cover", "here": "Cl"}, {"series": "surface segregation, as the crystal changes (dopant: As; face: (001)-2×1; cover: Cl)", "what_changes": "the crystal", "here": "Si"}, {"series": "surface segregation, as the face changes (dopant: As; crystal: Si; cover: Cl)", "what_changes": "the face", "here": "(001)-2×1"}], "method": {"slab": "The slab has 14 atomic layers, and was built at the bulk's r²SCAN+rVV10 lattice constants. Its lowest two layers are held, as is the underside's ending of H. The top's reconstruction and cover were chosen, and weren't tested against others. The dopant was relaxed from the lattice's sites. No other form, such as an interstitial, was searched for. For this record DFT relaxed all but the 64 held atoms of the slab's 272 (Si₂₂₃AsH₃₂Cl₁₆), in a periodic cell of 15.37 by 15.37 Å at 90° (2.36 nm²) that is 32.5 Å high.", "dft": "Plane-wave PAW DFT in our DFT code, with a cutoff of 510 eV (around which the plane waves fade out), the single k-point (0.25, 0.25), Gaussian smearing of 0.02 eV and a dipole correction. Each gas is one molecule in a box, at the same cutoff. Structures were converged on r²SCAN+rVV10's own forces, to 0.03 eV/Å unless a doubt says otherwise, by our optimiser, in which a learned potential only chooses the next point. Each energy is then a single point with a search for lower electronic states, magnetic ones included. The values in HSE06-D3(BJ), rev-vdW-DF2, RPBE and ωB97M-V are such single points on r²SCAN+rVV10's structures, and not those methods' own minima or saddles. RPBE has no dispersion term, so can put a state that dispersion binds, as it does a large adsorbed molecule, far too high.", "search": "Each slab was relaxed by DFT from the built lattice, with no search for rebuilt forms, so a lower form may exist.", "warnings": "The optimiser's points go through the program's interface for dynamics, which can warn of a trajectory's energy whenever the search jumps to an unrelated structure. A real change of electronic state at a given structure shows against its single point, and is then listed as a doubt."}, "known_errors": ["This sort of step missed our check against measurements. Against 6 measured segregation enthalpies on Si(001) and Ge(001), r²SCAN+rVV10 was off by 0.29 eV on average (53% of their mean size), and too low in 4. On the same structures the error was 0.30 eV (53%) in HSE06-D3(BJ), 0.26 eV (47%) in rev-vdW-DF2, 0.28 eV (51%) in RPBE. Of 9 differences over 0.3 eV between those cases, r²SCAN+rVV10 had the right sign in 8, and was off by 0.39 eV (72%) on average. The references are all one laboratory's, from growth that may not have reached equilibrium, and no compound was checked.", "On our structures, mostly of non-metals, VASP's single points repeated 133 of r²SCAN+rVV10's barriers to 0.008 eV on average (1% of their mean size), and 159 reaction energies to 0.012 eV (1%). A finer k-mesh moved such values by under 0.01 eV on average (under 1%), and by 0.17 eV at most.", "Segregation energies can depend more on the k-mesh than that average, where the dopant gives a carrier. A dopant can also give its carrier to the surface's own states, and its energy then needn't have levelled off by the deep reference's layer.", "Energies are electronic ones, extrapolated to no smearing, with no zero-point, thermal or entropy terms and no spin–orbit coupling. They hold for this slab and coverage, and the slab's size wasn't varied for this case."], "values": [{"quantity": "segregation energy to the top atomic layer", "definition": "The neutral slab's energy with the As atom there, less that with it in the ninth atomic layer, so it's negative where the shallower site is favoured. There is one As atom to 236 Å² of the face, so neither state is the dilute bulk's. In a covered site the As atom starts bonded to that site's Cl.", "eV": {"r²SCAN+rVV10": 0.81, "HSE06-D3(BJ)": 0.8, "rev-vdW-DF2": 0.71, "RPBE": 0.66}, "agreement": "The slab's 3 methods with dispersion agree on the sign, and span 0.10 eV, or 12% of r²SCAN+rVV10's value. RPBE, without dispersion, has the same sign as r²SCAN+rVV10."}, {"quantity": "segregation energy to the second atomic layer", "definition": "As for the value before, at this site.", "eV": {"r²SCAN+rVV10": -0.08, "HSE06-D3(BJ)": -0.1, "rev-vdW-DF2": -0.06, "RPBE": -0.03}, "agreement": "The slab's 3 methods with dispersion agree on the sign, and span 0.04 eV."}, {"quantity": "segregation energy to the third atomic layer (between the dimer rows)", "definition": "As for the value before, at this site.", "eV": {"r²SCAN+rVV10": 0.1, "HSE06-D3(BJ)": 0.11, "rev-vdW-DF2": 0.09, "RPBE": 0.09}, "agreement": "The slab's 3 methods with dispersion agree on the sign, and span 0.02 eV. RPBE, without dispersion, has the same sign as r²SCAN+rVV10."}, {"quantity": "segregation energy to the third atomic layer (under a dimer row)", "definition": "As for the value before, at this site.", "eV": {"r²SCAN+rVV10": -0.07, "HSE06-D3(BJ)": -0.13, "rev-vdW-DF2": -0.04, "RPBE": 0.02}, "agreement": "The slab's 3 methods with dispersion agree on the sign, and span 0.09 eV."}, {"quantity": "segregation energy to the fourth atomic layer (between the dimer rows)", "definition": "As for the value before, at this site.", "eV": {"r²SCAN+rVV10": 0.04, "HSE06-D3(BJ)": 0.06, "rev-vdW-DF2": 0.03, "RPBE": 0.03}, "agreement": "The slab's 3 methods with dispersion agree on the sign, and span 0.03 eV."}, {"quantity": "segregation energy to the fourth atomic layer (under a dimer row)", "definition": "As for the value before, at this site.", "eV": {"r²SCAN+rVV10": -0.04, "HSE06-D3(BJ)": -0.05, "rev-vdW-DF2": -0.03, "RPBE": -0.02}, "agreement": "The slab's 3 methods with dispersion agree on the sign, and span 0.02 eV."}, {"quantity": "segregation energy to the sixth atomic layer", "definition": "As for the value before, at this site.", "eV": {"r²SCAN+rVV10": 0.01, "HSE06-D3(BJ)": 0.02, "rev-vdW-DF2": 0.01, "RPBE": 0.01}, "agreement": "The slab's 3 methods with dispersion agree on the sign, and span 0.01 eV."}, {"quantity": "segregation energy to the top atomic layer, with that site's Cl gone to the gas as ½ Cl₂", "definition": "The energy of the slab with a bare As atom in its top layer and of half a Cl₂ molecule, less that of the wholly covered slab with the As atom in the ninth atomic layer.", "eV": {"r²SCAN+rVV10": 0.85, "HSE06-D3(BJ)": 0.78, "rev-vdW-DF2": 0.74, "RPBE": 0.41}, "agreement": "The slab's 3 methods with dispersion agree on the sign, and span 0.11 eV, or 13% of r²SCAN+rVV10's value. RPBE, without dispersion, has the same sign as r²SCAN+rVV10."}], "notes": ["HSE06-D3(BJ)'s values are less sure, since the program warned of the state “As in the second atomic layer”, the state “As in the third atomic layer (between the dimer rows)”, the state “As in the third atomic layer (under a dimer row)”, the state “As in the fourth atomic layer (between the dimer rows)”, the state “As in the fourth atomic layer (under a dimer row)”, the state “As in the sixth atomic layer” and the state “As in the ninth atomic layer” (gap may close)."], "states": {"about": "All of these are r²SCAN+rVV10's, unless a key names another method. An atom's number is its place in the cell, and a bonded neighbour is any atom within about 1.3 times the sum of the covalent radii, which at a saddle can be a mere contact. Bader's charges are left out where their basins were doubtful, and on a slab with covalent bonds between like atoms, where their signs can mislead. Löwdin's are on another scale, and are too positive by the electrons that their orbitals miss, as their mean shows. Atoms' moments are Hirshfeld's. A slab's gap and edges are those of the whole thin slab at its k-points, surface states and underside included, so they aren't the material's own. Those points omit Γ, so they can overstate even the slab's gap, and serve only to compare states. Where a molecule has no bound empty level, its LUMO is a state of its box. The dipole is the whole cell's, and is positive where its positive end is on top.", "each": [{"state": "As in the top atomic layer", "formula": "Si₂₂₃AsH₃₂Cl₁₆", "forms_relaxed_by_dft": 1, "bonded_neighbours_Å": {"As11": "Cl271 2.35, Si27 2.43, Si23 2.43, Si12 2.49"}, "loewdin_charges_e": {"As11": 0.22, "mean of all atoms": 0.04}, "moments_muB": {"cell": 1.0, "Cl271": 0.27, "As11": 0.19}, "gap_eV": {"r²SCAN+rVV10": 0.39, "HSE06-D3(BJ)": 0.66}, "band_edges_from_the_vacuum_eV": {"r²SCAN+rVV10": {"highest_filled": -5.3, "lowest_empty": -4.91}, "HSE06-D3(BJ)": {"highest_filled": -5.46, "lowest_empty": -4.8}}, "dipole_e_Å": -1.29, "positions_Å": "As11 8.34 7.69 24.61; Si12 10.83 7.69 24.46; Si23 7.79 5.75 23.25; Si27 7.79 9.62 23.25; Cl271 7.47 7.69 26.79"}, {"state": "As in the second atomic layer", "formula": "Si₂₂₃AsH₃₂Cl₁₆", "forms_relaxed_by_dft": 1, "bonded_neighbours_Å": {"As23": "Si39 2.40, Si11 2.43, Si7 2.44, Si38 2.46"}, "loewdin_charges_e": {"As23": -0.02, "mean of all atoms": 0.04}, "moments_muB": {"cell": 0.93}, "gap_eV": {"r²SCAN+rVV10": 0.05, "HSE06-D3(BJ)": 0.12}, "band_edges_from_the_vacuum_eV": {"HSE06-D3(BJ)": {"highest_filled": -4.68, "lowest_empty": -4.56}}, "dipole_e_Å": -0.94, "positions_Å": "Si7 8.46 3.76 24.49; Si11 8.45 7.76 24.49; As23 7.79 5.76 23.28; Si38 5.71 5.77 21.97; Si39 9.66 5.76 21.77"}, {"state": "As in the third atomic layer (between the dimer rows)", "formula": "Si₂₂₃AsH₃₂Cl₁₆", "forms_relaxed_by_dft": 1, "bonded_neighbours_Å": {"As38": "Si22 2.44, Si23 2.45, Si54 2.46, Si58 2.46"}, "loewdin_charges_e": {"As38": 0.02, "mean of all atoms": 0.04}, "moments_muB": {"cell": 0.98}, "gap_eV": {"r²SCAN+rVV10": 0.07, "HSE06-D3(BJ)": 0.15}, "band_edges_from_the_vacuum_eV": {"HSE06-D3(BJ)": {"highest_filled": -4.75, "lowest_empty": -4.61}}, "dipole_e_Å": -1.0, "positions_Å": "Si22 3.69 5.77 23.32; Si23 7.85 5.76 23.32; As38 5.77 5.77 22.03; Si54 5.77 3.77 20.59; Si58 5.76 7.76 20.59"}, {"state": "As in the third atomic layer (under a dimer row)", "formula": "Si₂₂₃AsH₃₂Cl₁₆", "forms_relaxed_by_dft": 1, "bonded_neighbours_Å": {"As39": "Si55 2.40, Si59 2.41, Si24 2.42, Si23 2.42"}, "loewdin_charges_e": {"As39": 0.01, "mean of all atoms": 0.04}, "moments_muB": {"cell": 0.98}, "gap_eV": {"r²SCAN+rVV10": 0.07, "HSE06-D3(BJ)": 0.16}, "band_edges_from_the_vacuum_eV": {"HSE06-D3(BJ)": {"highest_filled": -4.79, "lowest_empty": -4.63}}, "dipole_e_Å": -1.06, "positions_Å": "Si23 7.75 5.77 23.31; Si24 11.46 5.76 23.31; As39 9.61 5.77 21.76; Si55 9.61 3.77 20.42; Si59 9.61 7.76 20.42"}, {"state": "As in the fourth atomic layer (between the dimer rows)", "formula": "Si₂₂₃AsH₃₂Cl₁₆", "forms_relaxed_by_dft": 1, "bonded_neighbours_Å": {"As58": "Si74 2.45, Si75 2.45, Si42 2.45, Si38 2.45"}, "loewdin_charges_e": {"As58": 0.01, "mean of all atoms": 0.04}, "moments_muB": {"cell": 0.84}, "gap_eV": {"r²SCAN+rVV10": 0.04, "HSE06-D3(BJ)": 0.12}, "band_edges_from_the_vacuum_eV": {"HSE06-D3(BJ)": {"highest_filled": -4.73, "lowest_empty": -4.61}}, "dipole_e_Å": -0.97, "positions_Å": "Si38 5.77 5.71 22.09; Si42 5.76 9.67 22.09; As58 5.77 7.69 20.65; Si74 3.83 7.69 19.15; Si75 7.70 7.68 19.15"}, {"state": "As in the fourth atomic layer (under a dimer row)", "formula": "Si₂₂₃AsH₃₂Cl₁₆", "forms_relaxed_by_dft": 1, "bonded_neighbours_Å": {"As59": "Si43 2.40, Si39 2.40, Si76 2.41, Si75 2.41"}, "loewdin_charges_e": {"As59": 0.03, "mean of all atoms": 0.04}, "moments_muB": {"cell": 0.73}, "gap_eV": {"r²SCAN+rVV10": 0.03, "HSE06-D3(BJ)": 0.11}, "band_edges_from_the_vacuum_eV": {"HSE06-D3(BJ)": {"highest_filled": -4.74, "lowest_empty": -4.63}}, "dipole_e_Å": -1.0, "positions_Å": "Si39 9.61 5.71 21.83; Si43 9.61 9.67 21.83; As59 9.61 7.69 20.46; Si75 7.58 7.69 19.16; Si76 11.63 7.69 19.16"}, {"state": "As in the sixth atomic layer", "formula": "Si₂₂₃AsH₃₂Cl₁₆", "forms_relaxed_by_dft": 1, "bonded_neighbours_Å": {"As87": "Si102 2.41, Si71 2.42, Si75 2.42, Si103 2.43"}, "loewdin_charges_e": {"As87": 0.04, "mean of all atoms": 0.04}, "gap_eV": {"r²SCAN+rVV10": 0.0, "HSE06-D3(BJ)": 0.08}, "dipole_e_Å": -1.08, "positions_Å": "Si71 7.65 3.79 19.24; Si75 7.64 7.74 19.24; As87 7.66 5.77 17.84; Si102 5.71 5.77 16.42; Si103 9.67 5.76 16.47"}, {"state": "As in the ninth atomic layer", "formula": "Si₂₂₃AsH₃₂Cl₁₆", "forms_relaxed_by_dft": 1, "bonded_neighbours_Å": {"As139": "Si122 2.42, Si151 2.42, Si155 2.42, Si123 2.43"}, "loewdin_charges_e": {"As139": 0.03, "mean of all atoms": 0.04}, "gap_eV": {"r²SCAN+rVV10": 0.0, "HSE06-D3(BJ)": 0.09}, "dipole_e_Å": -1.29, "positions_Å": "Si122 5.71 7.69 15.15; Si123 9.67 7.68 15.19; As139 7.70 7.69 13.76; Si151 7.70 5.71 12.37; Si155 7.69 9.67 12.37"}, {"state": "As in the top atomic layer, without that site's Cl", "formula": "Si₂₂₃AsH₃₂Cl₁₅", "forms_relaxed_by_dft": 1, "bonded_neighbours_Å": {"As11": "Si23 2.41, Si27 2.41, Si12 2.46"}, "loewdin_charges_e": {"As11": -0.09, "mean of all atoms": 0.04}, "gap_eV": {"r²SCAN+rVV10": 1.31, "HSE06-D3(BJ)": 1.73}, "band_edges_from_the_vacuum_eV": {"r²SCAN+rVV10": {"highest_filled": -6.05, "lowest_empty": -4.74}, "HSE06-D3(BJ)": {"highest_filled": -6.37, "lowest_empty": -4.63}}, "dipole_e_Å": -1.17, "positions_Å": "As11 8.28 7.69 24.73; Si12 10.73 7.69 24.46; Si23 7.83 5.83 23.26; Si27 7.83 9.55 23.26"}, {"state": "Cl₂ in the gas", "formula": "Cl₂", "bonded_neighbours_Å": {"Cl1": "Cl2 1.99"}, "loewdin_charges_e": {"Cl1": 0.05, "mean of all atoms": 0.05}, "homo_lumo_gap_eV": {"r²SCAN+rVV10": 3.47, "HSE06-D3(BJ)": 4.75}}]}, "run_times": ["a run of our DFT code that needed more memory, 8 runs (272 atoms): 474 to 1,077 s each on 16 vCPUs (AMD EPYC).", "r²SCAN+rVV10 relaxation in our DFT code, with the learned potential PET-MAD choosing the steps, 8 runs (272 atoms): 256 to 832 s each on 32 vCPUs (AMD EPYC).", "r²SCAN+rVV10 single point in our DFT code, with a search for lower electronic states, 9 runs (271 to 272 atoms): 399 to 844 s each on 16 vCPUs (AMD EPYC).", "rev-vdW-DF2 single point in our DFT code, with a search for lower electronic states, 9 runs (271 to 272 atoms): 210 to 484 s each on 16 vCPUs (AMD EPYC, Intel Xeon).", "RPBE single point in our DFT code, with a search for lower electronic states, 9 runs (271 to 272 atoms): 225 to 453 s each on 16 vCPUs (AMD EPYC, Intel Xeon).", "HSE06-D3(BJ) single point in our DFT code, with a search for lower electronic states, 9 runs (271 to 272 atoms): 34 to 44 s each on one H200.", "r²SCAN+rVV10 relaxation in our DFT code, with the learned potential PET-MAD choosing the steps (271 atoms): 162 s on 16 vCPUs (AMD EPYC).", "ωB97M-V single point in our DFT code, with a search for lower electronic states (271 atoms): 141 s on one H200.", "r²SCAN+rVV10 relaxation of a molecule in our DFT code, with the learned potential PET-MAD choosing the steps (2 atoms): 25 s on 8 vCPUs (AMD EPYC).", "r²SCAN+rVV10 single point of a molecule in our DFT code, with a search for lower electronic states (2 atoms): 19 s on 8 vCPUs (AMD EPYC).", "rev-vdW-DF2 single point of a molecule in our DFT code, with a search for lower electronic states (2 atoms): 15 s on 8 vCPUs (Intel Xeon).", "RPBE single point of a molecule in our DFT code, with a search for lower electronic states (2 atoms): 8 s on 8 vCPUs (Intel Xeon).", "HSE06-D3(BJ) single point of a molecule in our DFT code, with a search for lower electronic states (2 atoms): 13 s on 8 vCPUs (Intel Xeon).", "ωB97M-V single point of a molecule in our DFT code, with a search for lower electronic states (2 atoms): 32 s on 8 vCPUs (Intel Xeon)."]}